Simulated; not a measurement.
{"material": "Cu(001) on ZrO₂(−111) (baddeleyite structure)", "family": "metal films on oxides and halides", "design": {"metal": "Cu(001)", "substrate": "ZrO2(-111)"}, "interface": "Cu(001) on ZrO₂(−111) (baddeleyite structure)", "metal_structure": "fcc", "model": "A clean film on a clean face, at 0 K. It is strained to a common cell with at least six of its atoms to a layer, and never to a smaller one or a multiple of that, even where the two lattices match, so it usually meets the face at many different sites. The work of adhesion is the work to part them, or twice the metal's surface energy if that is less. The contact angle follows from it by the Young–Dupré equation.", "method": "r²SCAN+rVV10 with PAW at 450 eV, in the DFT code. The learned potential PET-MAD searched for the face's reconstruction and the film's placing, and DFT relaxed the lowest that it found, with the ceramic's lower half held and the film's outer layers rigid. There is no dipole correction. Each material's crystal and surface energy, and an insulator's band edges, were calculated once beforehand, and aren't among this design's timed runs.", "check_against_measurements": {"summary": "The work of adhesion was compared with published wetting, mostly read at second hand (Harding 1970, Ogino 1973, Li 1992, Gladkikh 2015, and others). Nearly all is of liquid drops, whose works were divided by 0.78, the median ratio of the liquids' measured tensions to the calculated surface energies. On 46 pairs, changes were 0.73 J/m² off, against 0.84 for predicting none, but changes of substrate alone were no better than predicting none, and Fe, Co and Ni on silica came out about 1 J/m² too low. So the least change is supported only for a change of metal. A single contact angle, fitted to all pairs, does better, at 0.60. Pairs that reacted in the laboratory were left out, though some are allowed here, such as Ti on MgO. The angle was not scored, and the height and the barrier are unchecked. Three pairs that were found later, on Y₂O₃ and BaTiO₃, were missed by 0.4 to 0.6 J/m², and leave those figures nearly as they are. Only 16 of the listed crystals were compared, so the rest are unchecked, as are films of Sb, Bi and compounds.", "properties": {"work of adhesion": {"bar": "missed, with an error in a change of 0.73 J/m² where at most 0.45 was allowed, and 73% of signs right where 80% were needed", "least_change_taken_as_resolved": "0.8 J/m²"}}, "failed": {"a work of adhesion's change between two substrates": "an error in a change of 0.68 J/m², against a bar of 0.45 and 0.60 for predicting no change"}}, "work_of_adhesion_J_per_m2": 1.06, "work_to_part_J_per_m2": 1.06, "work_to_part_before_sides_relax_J_per_m2": 1.33, "work_to_part_by_PET_MAD_J_per_m2": 0.76, "contact_angle_degrees": 118, "metal_surface_energy_J_per_m2": 2.02, "ceramic_surface_energy_mean_of_both_faces_J_per_m2": 1.38, "first_layer_above_highest_ceramic_atom_angstrom": 1.66, "first_layer_to_nearest_ceramic_atom": {"Cu–O": {"least_angstrom": 1.91, "mean_angstrom": 2.5}, "Cu–Zr": {"least_angstrom": 2.77, "mean_angstrom": 3.16}}, "area_angstrom2": 88.7, "film_principal_strains": [0.0356, -0.035], "angle_as_laid_between_film_shortest_in_plane_bond_and_face_shortest_repeat_degrees": 21.4, "k_mesh": [4, 2, 1], "electron_barrier_with_HSE06_edges_eV": 1.44, "ceramic_HSE06_gap_on_its_mesh_eV": 5.23, "barrier_range_over_the_middle_atoms_eV": 0.75, "barrier_definition": "The bulk's HSE06 conduction edge, lined up on the electrostatic potential at the slab's middle atoms, less the slab's r²SCAN+rVV10 Fermi level. The range is the span of those atoms' line-ups. That span is between single sites of a thin, relaxed slab, and isn't the mean's error. In 101 test designs the innermost atoms alone moved the mean by at most about 0.25 eV.", "bulk_HSE06_and_r2SCAN_edges_seconds_on_16_CPUs": 103, "structure_relaxed_by_PET_MAD": {"cell_angstrom": [[3.255, 6.566, 0.0], [-10.254, 6.566, 0.0], [0.0, 0.0, 26.833]], "elements": ["O", "O", "O", "O", "O", "O", "Zr", "Zr", "O", "O", "Zr", "Zr", "Zr", "Zr", "O", "O", "Zr", "Zr", "O", "O", "O", "O", "O", "O", "O", "O", "O", "O", "O", "O", "Zr", "Zr", "O", "O", "Zr", "Zr", "Zr", "Zr", "O", "O", "Zr", "Zr", "O", "O", "O", "O", "O", "O", "O", "O", "O", "O", "O", "O", "Zr", "Zr", "O", "O", "Zr", "Zr", "Zr", "Zr", "O", "O", "Zr", "Zr", "O", "O", "O", "O", "O", "O", "Cu", "Cu", "Cu", "Cu", "Cu", "Cu", "Cu", "Cu", "Cu", "Cu", "Cu", "Cu", "Cu", "Cu", "Cu", "Cu", "Cu", "Cu", "Cu", "Cu", "Cu", "Cu", "Cu", "Cu", "Cu", "Cu", "Cu", "Cu", "Cu", "Cu", "Cu", "Cu", "Cu", "Cu", "Cu", "Cu", "Cu", "Cu", "Cu", "Cu", "Cu", "Cu", "Cu", "Cu", "Cu", "Cu", "Cu", "Cu", "Cu", "Cu", "Cu", "Cu", "Cu", "Cu", "Cu", "Cu"], "positions_angstrom": [[-1.772, 8.137, 5.5], [-8.527, 8.137, 5.5], [-2.052, 2.448, 5.938], [-5.552, 9.013, 5.938], [-3.531, 5.801, 6.017], [-7.031, 12.367, 6.017], [-0.044, 1.498, 6.373], [-3.543, 8.064, 6.373], [0.113, 3.634, 6.358], [-3.386, 10.199, 6.358], [-1.899, 4.407, 6.643], [-5.399, 10.973, 6.643], [1.436, 5.115, 6.913], [-5.319, 5.115, 6.913], [-0.53, 6.0, 6.698], [-7.284, 6.0, 6.698], [-0.401, 8.067, 6.938], [-7.156, 8.067, 6.938], [-3.859, 3.671, 7.44], [-7.359, 10.236, 7.44], [1.6, 7.091, 7.634], [-5.155, 7.091, 7.634], [-2.37, 8.015, 7.989], [-9.124, 8.015, 7.989], [-1.653, 4.09, 8.623], [-5.153, 10.656, 8.623], [1.15, 4.805, 9.0], [-5.605, 4.805, 9.0], [-0.13, 8.273, 9.226], [-6.884, 8.273, 9.226], [-3.63, 3.917, 9.546], [-7.13, 10.483, 9.546], [-3.412, 5.962, 9.634], [-6.912, 12.528, 9.634], [1.375, 6.855, 9.808], [-5.38, 6.855, 9.808], [-2.111, 7.52, 9.969], [-8.865, 7.52, 9.969], [-0.573, 1.86, 10.155], [-4.072, 8.422, 10.165], [-0.367, 3.889, 10.234], [-3.867, 10.458, 10.228], [-0.591, 6.098, 10.564], [-7.339, 6.11, 10.576], [-1.874, 9.558, 10.813], [-8.629, 9.557, 10.819], [-2.334, 3.78, 11.169], [-5.811, 10.334, 11.153], [1.621, 6.404, 11.826], [-5.115, 6.372, 11.835], [-2.364, 7.242, 12.19], [-9.107, 7.272, 12.206], [-0.119, 4.124, 12.381], [-3.61, 10.702, 12.365], [-0.38, 6.308, 12.724], [-7.113, 6.343, 12.736], [-0.216, 8.368, 12.939], [-6.942, 8.389, 12.96], [-2.179, 9.251, 12.924], [1.34, 2.706, 12.956], [-2.104, 3.348, 13.145], [-5.574, 9.958, 13.137], [-4.13, 4.18, 13.524], [-7.57, 10.8, 13.336], [2.864, 6.309, 13.437], [-3.892, 6.298, 13.445], [-0.604, 1.966, 13.704], [-4.031, 8.557, 13.741], [-1.923, 5.343, 13.849], [-5.356, 11.93, 13.856], [0.941, 6.236, 14.267], [-5.804, 6.247, 14.31], [-10.491, 14.567, 15.874], [-11.336, 16.855, 15.737], [-7.336, 13.121, 16.208], [-7.936, 15.482, 15.769], [-8.89, 17.839, 15.842], [-12.864, 13.617, 16.065], [-3.52, 9.281, 15.768], [-4.229, 11.73, 15.831], [-5.092, 14.11, 15.958], [-5.638, 16.424, 16.027], [-9.714, 12.173, 16.025], [-1.731, 12.703, 16.062], [-2.7, 15.015, 15.984], [-6.597, 10.794, 16.008], [-11.297, 12.905, 17.76], [-12.063, 15.297, 17.668], [-8.186, 11.486, 17.812], [-8.972, 13.894, 17.768], [-9.667, 16.205, 17.6], [-10.462, 18.497, 17.729], [-4.24, 7.748, 17.756], [-4.957, 10.071, 17.688], [-5.704, 12.405, 17.769], [-6.556, 14.811, 17.791], [-7.346, 17.129, 17.691], [-2.638, 10.995, 17.647], [-3.405, 13.35, 17.746], [-4.13, 15.706, 17.783], [-10.51, 14.546, 19.553], [-11.278, 16.89, 19.553], [-7.348, 13.139, 19.553], [-8.116, 15.484, 19.553], [-8.883, 17.828, 19.553], [-12.905, 13.608, 19.553], [-3.418, 9.387, 19.553], [-4.186, 11.732, 19.553], [-4.953, 14.077, 19.553], [-5.721, 16.422, 19.553], [-9.743, 12.201, 19.553], [-1.791, 12.67, 19.553], [-2.558, 15.015, 19.553], [-6.581, 10.794, 19.553], [-11.324, 12.904, 21.333], [-12.092, 15.249, 21.333], [-8.162, 11.497, 21.333], [-8.929, 13.842, 21.333], [-9.697, 16.187, 21.333], [-10.464, 18.532, 21.333], [-4.232, 7.745, 21.333], [-5.0, 10.09, 21.333], [-5.767, 12.435, 21.333], [-6.534, 14.78, 21.333], [-7.302, 17.125, 21.333], [-2.605, 11.028, 21.333], [-3.372, 13.373, 21.333], [-4.14, 15.718, 21.333]]}, "structure_relaxed_by_DFT": {"cell_angstrom": [[3.255, 6.566, 0.0], [-10.254, 6.566, 0.0], [0.0, 0.0, 26.833]], "elements": ["O", "O", "O", "O", "O", "O", "Zr", "Zr", "O", "O", "Zr", "Zr", "Zr", "Zr", "O", "O", "Zr", "Zr", "O", "O", "O", "O", "O", "O", "O", "O", "O", "O", "O", "O", "Zr", "Zr", "O", "O", "Zr", "Zr", "Zr", "Zr", "O", "O", "Zr", "Zr", "O", "O", "O", "O", "O", "O", "O", "O", "O", "O", "O", "O", "Zr", "Zr", "O", "O", "Zr", "Zr", "Zr", "Zr", "O", "O", "Zr", "Zr", "O", "O", "O", "O", "O", "O", "Cu", "Cu", "Cu", "Cu", "Cu", "Cu", "Cu", "Cu", "Cu", "Cu", "Cu", "Cu", "Cu", "Cu", "Cu", "Cu", "Cu", "Cu", "Cu", "Cu", "Cu", "Cu", "Cu", "Cu", "Cu", "Cu", "Cu", "Cu", "Cu", "Cu", "Cu", "Cu", "Cu", "Cu", "Cu", "Cu", "Cu", "Cu", "Cu", "Cu", "Cu", "Cu", "Cu", "Cu", "Cu", "Cu", "Cu", "Cu", "Cu", "Cu", "Cu", "Cu", "Cu", "Cu", "Cu", "Cu"], "positions_angstrom": [[-1.772, 8.137, 5.5], [-8.527, 8.137, 5.5], [-2.052, 2.448, 5.938], [-5.552, 9.013, 5.938], [-3.531, 5.801, 6.017], [-7.031, 12.367, 6.017], [-0.044, 1.498, 6.373], [-3.543, 8.064, 6.373], [0.113, 3.634, 6.358], [-3.386, 10.199, 6.358], [-1.899, 4.407, 6.643], [-5.399, 10.973, 6.643], [1.436, 5.115, 6.913], [-5.319, 5.115, 6.913], [-0.53, 6.0, 6.698], [-7.284, 6.0, 6.698], [-0.401, 8.067, 6.938], [-7.156, 8.067, 6.938], [-3.859, 3.671, 7.44], [-7.359, 10.236, 7.44], [1.6, 7.091, 7.634], [-5.155, 7.091, 7.634], [-2.37, 8.015, 7.989], [-9.124, 8.015, 7.989], [-1.653, 4.09, 8.623], [-5.153, 10.656, 8.623], [1.15, 4.805, 9.0], [-5.605, 4.805, 9.0], [-0.13, 8.273, 9.226], [-6.884, 8.273, 9.226], [-3.63, 3.917, 9.546], [-7.13, 10.483, 9.546], [-3.412, 5.962, 9.634], [-6.912, 12.528, 9.634], [1.375, 6.855, 9.808], [-5.38, 6.855, 9.808], [-2.111, 7.52, 9.969], [-8.865, 7.52, 9.969], [-0.583, 1.862, 10.139], [-4.08, 8.424, 10.147], [-0.368, 3.89, 10.244], [-3.871, 10.459, 10.241], [-0.598, 6.093, 10.538], [-7.349, 6.105, 10.549], [-1.882, 9.559, 10.792], [-8.637, 9.559, 10.788], [-2.338, 3.793, 11.156], [-5.816, 10.345, 11.143], [1.619, 6.368, 11.788], [-5.116, 6.321, 11.786], [-2.357, 7.238, 12.16], [-9.108, 7.271, 12.181], [-0.115, 4.11, 12.368], [-3.606, 10.69, 12.36], [-0.375, 6.305, 12.711], [-7.103, 6.336, 12.724], [-0.206, 8.372, 12.864], [-6.931, 8.388, 12.88], [-2.178, 9.241, 12.93], [1.344, 2.696, 12.962], [-2.091, 3.328, 13.143], [-5.562, 9.94, 13.142], [-4.132, 4.158, 13.549], [-7.575, 10.786, 13.345], [2.878, 6.292, 13.402], [-3.878, 6.29, 13.404], [-0.602, 1.948, 13.686], [-4.046, 8.518, 13.67], [-1.924, 5.333, 13.813], [-5.354, 11.93, 13.825], [0.943, 6.266, 14.225], [-5.783, 6.27, 14.252], [-10.508, 14.553, 15.884], [-11.349, 16.839, 15.71], [-7.334, 13.129, 16.158], [-8.006, 15.486, 15.781], [-8.916, 17.845, 15.82], [-12.872, 13.632, 16.015], [-3.496, 9.31, 15.791], [-4.283, 11.711, 15.83], [-5.061, 14.108, 15.965], [-5.676, 16.402, 15.978], [-9.715, 12.156, 15.966], [-1.756, 12.699, 16.012], [-2.676, 15.031, 15.962], [-6.642, 10.781, 15.968], [-11.314, 12.904, 17.707], [-12.081, 15.289, 17.644], [-8.194, 11.486, 17.757], [-8.974, 13.882, 17.723], [-9.681, 16.204, 17.566], [-10.474, 18.509, 17.676], [-4.258, 7.743, 17.716], [-4.983, 10.075, 17.651], [-5.738, 12.412, 17.736], [-6.569, 14.808, 17.749], [-7.343, 17.136, 17.649], [-2.647, 11.006, 17.607], [-3.414, 13.347, 17.697], [-4.147, 15.707, 17.741], [-10.524, 14.546, 19.49], [-11.292, 16.891, 19.49], [-7.362, 13.14, 19.49], [-8.129, 15.484, 19.49], [-8.897, 17.829, 19.49], [-12.919, 13.609, 19.49], [-3.432, 9.388, 19.49], [-4.2, 11.733, 19.49], [-4.967, 14.078, 19.49], [-5.734, 16.422, 19.49], [-9.757, 12.202, 19.49], [-1.805, 12.671, 19.49], [-2.572, 15.016, 19.49], [-6.594, 10.795, 19.49], [-11.338, 12.905, 21.27], [-12.105, 15.25, 21.27], [-8.176, 11.498, 21.27], [-8.943, 13.843, 21.27], [-9.71, 16.188, 21.27], [-10.478, 18.533, 21.27], [-4.246, 7.746, 21.27], [-5.013, 10.091, 21.27], [-5.781, 12.436, 21.27], [-6.548, 14.781, 21.27], [-7.316, 17.126, 21.27], [-2.618, 11.029, 21.27], [-3.386, 13.374, 21.27], [-4.153, 15.719, 21.27]]}, "run_times": ["search of a film's placings with PET-MAD (128 atoms): 122 s on 16 vCPUs (AMD EPYC).", "r²SCAN+rVV10 relaxation of a slab, 5 runs (56 to 128 atoms): 46 to 325 s each on 16 vCPUs (AMD EPYC, Intel Xeon).", "r²SCAN+rVV10 levels of a slab (128 atoms): 122 s on 16 vCPUs (AMD EPYC)."]}